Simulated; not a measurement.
{"material": "amorphous Hf₆₀Zr₁₈Si₁₃Y₉ oxide", "family": "amorphous high-κ oxides", "design": {"base": "Hf", "second": "Si", "second_percent": 13, "third": "Y", "third_percent": 9, "fourth": "Zr", "fourth_percent": 18, "nitrogen": 0}, "nominal_atomic_percent": {"Hf": 20.3, "O": 66.16, "Si": 4.4, "Y": 3.05, "Zr": 6.09}, "method": "The learned potential PET-MAD-S 1.6 cooled 6 melts of about 100 atoms (starting temperature 4000 to 4500 K) at 89 to 290 K/ps, with its pressure corrected to DFT's, to 45% of their starting temperature, and then to 300 K in a few ps. r²SCAN+rVV10 then relaxed each glass's atoms and volume at 0 K. Springs kept the hot anions from pairing. So fast a quench leaves more disorder than a real glass has, and the composition may really crystallise or unmix. VASP then calculated the cells in r²SCAN+rVV10 at one k-point, without spin. A cell counts as relaxed if no force is over 0.15 eV/Å. A learned potential proposes how the ions follow a strain or a field, and directions in which it slides are pinned. That can leave one cell's modulus a fifth too high. The moduli are Voigt's averages, an upper bound. Neighbours are counted within 1.32 times the cation's usual distance to its three nearest anions, and their means are over the cations. The mean bond length averages each kind of bond's median. The formation energy is from the elements' crystals and molecules, whose runs had their own cutoff and k-meshes, with no correction. The electrons' responses are plain r²SCAN's. The spectrum is of independent electrons on a finer mesh, with the empty bands raised by HSE06's shift. Tauc's line is fitted where α is 30,000 to 200,000 per cm, and no gap is given where it ends well below the cells' lowest transitions. The index is at 633 nm, from ε∞ in a finite field, with that spectrum's dispersion.", "check_against_measurements": {"summary": "Against measurements on dense films and bulk glasses of oxides and oxynitrides, this method's mean error, and its root-mean-square error in a change, were: density 1% low and 5% (45 cases); Young's modulus 18% low and 21% (29 cases); index 1% high and 3% (34 cases); dielectric constant κ 3% low and 37% (76 cases); Tauc gap 13% low and 23% (31 cases, and 1 with no value). Over amorphous materials of all sorts, they were 1% high and 2% for 50 bond lengths, and 1% high and 13% for 53 coordination numbers. No formation energy or thermal conductivity was compared.", "properties": {"density": {"bar": "met", "least_change_taken_as_resolved": "12%"}, "Young's modulus": {"bar": "missed, with an error in a change of 21% (23% among films), against a bar of 11% and 64% for predicting no change", "least_change_taken_as_resolved": "26%"}, "refractive index": {"bar": "missed, with an error in a change of 4.1% among films, against a bar of 3.5% and 19% for predicting no change", "least_change_taken_as_resolved": "7%"}, "dielectric constant κ": {"bar": "missed, with an error in a change of 37% (45% among films), against a bar of 15% and 90% for predicting no change", "least_change_taken_as_resolved": "57%"}, "Tauc gap": {"bar": "missed, with an error in a change of 23%, against a bar of 9% and 39% for predicting no change", "least_change_taken_as_resolved": "26%"}, "mean bond length": {"bar": "missed, with an error in a change of 2.7% among films, against a bar of 2% and 22% for predicting no change", "least_change_taken_as_resolved": "4%"}, "mean coordination number": {"bar": "missed, with an error in a change of 13% (15% among films), against a bar of 10% and 69% for predicting no change", "least_change_taken_as_resolved": "17%"}}}, "density_g_per_cm3": {"mean": 7.433, "standard_error": 0.063, "cells": 6}, "youngs_modulus_gpa": {"mean": 126.73, "standard_error": 3.672, "cells": 6}, "refractive_index": {"mean": 2.014, "standard_error": 0.008, "cells": 4}, "static_dielectric_constant": {"mean": 16.821, "standard_error": 0.512, "cells": 4}, "tauc_gap_ev": {"mean": 5.526, "standard_error": 0.049, "cells": 4}, "mean_coordination": {"mean": 6.094, "standard_error": 0.057, "cells": 6}, "mean_bond_length_angstrom": {"mean": 2.085, "standard_error": 0.005, "cells": 6}, "formation_energy_ev_per_atom": {"mean": -3.621, "standard_error": 0.01, "cells": 6}, "reuss_lower_bound_on_youngs_modulus_gpa": 113.241, "neighbours": {"Hf": {"O": {"number": 6.336, "median_distance_angstrom": 2.097}}, "O": {"Hf": {"number": 1.947, "median_distance_angstrom": 2.097}, "Si": {"number": 0.264, "median_distance_angstrom": 1.634}, "Y": {"number": 0.31, "median_distance_angstrom": 2.311}, "Zr": {"number": 0.594, "median_distance_angstrom": 2.131}}, "Si": {"O": {"number": 4.038, "median_distance_angstrom": 1.634}}, "Y": {"O": {"number": 6.833, "median_distance_angstrom": 2.311}}, "Zr": {"O": {"number": 6.378, "median_distance_angstrom": 2.131}}}, "spectrum": {"note": "Near and below the gap it includes the defect states that so fast a quench leaves.", "photon_energy_ev": [4.5, 5.0, 5.5, 6.0, 6.5, 7.0, 7.5, 8.0, 8.5], "epsilon_2": [0.0, 0.002, 0.032, 0.299, 1.172, 2.441, 3.811, 4.607, 4.985]}, "notes_on_the_results": {"remarks": ["1 of the 6 melts showed Bragg peaks at first, and ended amorphous only when cooled again, faster.", "HSE06's highest filled and lowest empty levels at Γ, which may be a defect's, lie 5.57, 5.11, 5.51, 5.17 eV apart in the cells. It puts the six levels on each side of the gap 1.14 eV further apart, on average, than r²SCAN does.", "Tauc's line is fitted to the cells' mean r²SCAN spectrum of independent electrons, raised by that much, where α is 30,000 to 200,000 cm⁻¹. α first reaches 10,000 cm⁻¹ at 5.70 eV and 100,000 cm⁻¹ at 6.35 eV.", "The cells' own indices are 1.996, 2.012, 2.033, 2.016, and those cells' mean density is 7.358 g/cm³."]}, "run_times": ["melt and quench on the learned potential PET-MAD-S 1.6 (with VASP's single points, to correct its pressure), 6 runs (98 to 101 atoms): 2,807 to 19,269 s each on 4 vCPUs (AMD EPYC, Intel Xeon).", "r²SCAN+rVV10 relaxation in VASP, 6 runs (98 to 101 atoms): 360 to 1,795 s each on 16 vCPUs (AMD EPYC, Intel Xeon).", "r²SCAN response to a field in VASP, 4 runs (98 to 101 atoms): 1,513 to 4,222 s each on 16 vCPUs (AMD EPYC, Intel Xeon).", "r²SCAN+rVV10 force constants in VASP, 4 runs (98 to 101 atoms): 752 to 935 s each on 16 vCPUs (AMD EPYC).", "r²SCAN+rVV10 elastic constants in VASP, 6 runs (98 to 101 atoms): 831 to 1,320 s each on 16 vCPUs (AMD EPYC, Intel Xeon).", "HSE06 levels in VASP, 4 runs (98 to 101 atoms): 311 to 332 s each on 16 vCPUs (AMD EPYC).", "r²SCAN optical spectrum in VASP, 4 runs (98 to 101 atoms): 689 to 883 s each on 16 vCPUs (AMD EPYC, Intel Xeon).", "r²SCAN response to a field in VASP (again, by damped steps, as the Born charges had missed their sum rule) (98 atoms): 3,789 s on 16 vCPUs (AMD EPYC)."]}